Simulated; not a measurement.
{"formula": "Ni3Cu", "space_group": "Pm-3m", "property": "shifts of the vibrations at Γ with pressure", "method": {"name": "harmonic modes at Γ, from force constants by displacements in r²SCAN, in cells with 2% less and more volume, with the shape and atoms relaxed, in the same magnetic order", "program": "The DFT code, with our own scripts for the modes and their slopes", "known_error": "In our only test on a metal, Sb, the slope was nearly twice the measured one, while in 14 insulators without moments, half of 62 measured slopes, all under 10 cm⁻¹ per GPa, were met within 0.4."}, "notes": ["A Grüneisen parameter is −d ln ν/d ln V, and a slope is that times the frequency over the bulk modulus, both at zero pressure and 0 K.", "In our tests, two codes' Grüneisen parameters differed by up to 0.15 for lines above 170 cm⁻¹, and mostly by up to 0.4 for those from 90 to 150, and none under 90 was compared.", "The k-points can move a metal's low modes far: in our tests a denser mesh raised one by half in one metal, and made a large imaginary one real in another.", "The remaining notes are on the crystal's structure and ground state.", "r²SCAN can give a metal moments that are too large, or that the real one lacks, and can choose the wrong order."], "caution": "Some of these results are doubtful; see the notes after them.", "values": {"highest_mode_slope_cm-1_per_GPa": 3.2, "highest_mode_gruneisen_parameter": 2.23, "least_gruneisen_parameter_of_modes_from_50_cm-1": 1.83, "modes": [{"frequency_cm-1": 204, "symmetry": "T1u", "allowed_in": "infrared", "gruneisen_parameter": 2.02, "slope_cm-1_per_GPa": 2.0, "kinetic_energy_and_motion": "Ni 59%, Cu 41%"}, {"frequency_cm-1": 217, "symmetry": "T2u", "allowed_in": "neither Raman nor infrared", "gruneisen_parameter": 1.83, "slope_cm-1_per_GPa": 1.9, "kinetic_energy_and_motion": "Ni 100%"}, {"frequency_cm-1": 292, "symmetry": "T1u", "allowed_in": "infrared", "gruneisen_parameter": 2.23, "slope_cm-1_per_GPa": 3.2, "kinetic_energy_and_motion": "Ni 67%, Cu 33%"}], "bulk_modulus_GPa": 206}, "structure": {"cell": {"a": 3.497}, "sites": [["Ni", "3c", 0, 0.5, 0.5], ["Cu", "1a", 0, 0, 0]], "relaxed_in": "r²SCAN", "starting_structure": "an ordered model of a disordered alloy, made by putting other elements into a structure from the Materials Project or the Crystallography Open Database and relaxing it with the learned potential PET-OMat"}, "ground_state": {"method": "r²SCAN", "program": "dft", "energy_above_hull_meV_per_atom": 54, "magnetic_order": "ferromagnetic"}, "notes_on_the_results": {"notes": ["If it's really a metal, free electrons largely hide the infrared lines.", "A separate calculation of its harmonic spectrum, by frozen waves, found no imaginary mode at its own wavevectors.", "The remaining notes are on the crystal's structure and ground state.", "Another structure of this formula, one from Alexandria in space group R-3m, lies 28 meV per atom below the crystal."]}, "run_times": {"this_property": ["r²SCAN relaxation in a fixed cell, 3 runs (4 atoms, 5,324 k-points, spin-polarised, 1 step): 7 to 8 s each on 16 vCPUs (AMD EPYC), summing to 22 s.", "r²SCAN finite-difference Γ-point phonons with their ground state, 3 runs (4 atoms, 4,394 k-points, spin-polarised): 85 s to 2.2 min each on 16 vCPUs (AMD EPYC), summing to 5.6 min.", "Together these used 95 vCPU-minutes."]}}